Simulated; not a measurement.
{"material": "amorphous SiO₂/largely crystalline HfO₂ with an oxide layer of 50% Ge and 50% Lu, at 10.9×10¹⁴ cations/cm²", "family": "thinner and thicker dipole layers between amorphous silica and largely crystalline hafnia", "design": {"dopant": "Ge", "codopant": "Lu", "share": 50, "cations": 12}, "added_cations_1e14_per_cm2": {"Ge": 5.44, "Lu": 5.44}, "method": "Learned potentials made this structure. NEP89 quenched the two films, and PET-MAD relaxed them, and then, with every mass set to 25 u, melted the middle of the stack at 5000 K, held it at 3200 K for 4.5 ps, cooled it to 1400 K in 9 ps and then to 100 K, and relaxed it. r²SCAN at 500 eV (PAW, Γ point, dipole correction) then relaxed it for up to 12 steps, towards 0.12 eV/Å. Atoms tagged 0 stayed where the potentials put them, and those tagged 2 moved as one body. The undoped stacks' and crystalline oxides' values were calculated beforehand in the DFT code, with the same PAW files. A threshold shift is the vacuum step of a blank, which is the same stack with a layer of HfO₂, less this stack's. The blank's layer has as many cations as this one. What HSE06 adds to the blank is taken from a blank with eight. No cell was tested for whether bonds still join the silica to the hafnia.", "check_against_measurements": "At this dose the method failed its check. With La, Al and Y, mean shifts from the blank were 0.37 V off, where predicting no shift gives 0.29, though the three came out in the measured order. From the stack with no layer, which wasn't the check's zero, they were 0.20 V off. The measured values were interpolated or scaled from other doses, and the other elements and quantities are unchecked at this one. No measured shift was compared for Ge. No measured shift was compared for Lu.", "limits": "There is no silicon channel, gate metal or fixed charge, and the layer was put at the interface by hand. The potentials have no explicit long-range electrostatics. PET-MAD's energies favour large dipoles more than r²SCAN's do, so it probably exaggerates differences between layers. The slab's free faces can set its gap. The melt's height is fixed by an assumed volume for each oxide, which the added thickness mostly repeats.", "note": "This is one small glass. Its step scatters from glass to glass by 0.6 to 1.2 V, depending on the layer, so only the mean of many is a prediction. A state's shares are as the DFT code divides it among the atoms, and another division would give other shares.", "zero_of_the_shifts": "The blank only adds HfO₂ to HfO₂, which should shift nothing, yet its vacuum step lies 0.41 ± 0.05 V from that of the stack with no layer, for an unknown cause. So the zero of these shifts is unsure by about that much, and those from the blank were mostly more negative than the measured ones. This layer's mean shift is negative from the blank and positive from the stack with no layer, so the calculation doesn't show which way it moves a threshold.", "threshold_shift_of_all_cells_V": {"mean": -0.181, "standard_error": 0.082, "cells": 127, "mean_from_the_stack_with_no_layer": 0.219}, "r2SCAN": {"vacuum_step_hafnia_less_silica_eV": -3.15, "slab_gap_eV": 2.955, "highest_filled_state_shares": {"O": 0.93, "Si": 0.03, "Hf": 0.01, "Ge": 0.01, "Lu": 0.02}, "lowest_empty_state_shares": {"O": 0.49, "Si": 0.0, "Hf": 0.22, "Ge": 0.25, "Lu": 0.04}, "threshold_shift_V": 1.203, "largest_force_left_eV_per_angstrom": 0.088, "dopants": {"Ge": {"effective_coordination_number": 4.12, "oxygen_bond_angstrom": 1.765, "share_of_its_oxygens_on_Si": 0.27, "share_of_its_oxygens_on_Hf": 0.41}, "Lu": {"effective_coordination_number": 5.31, "oxygen_bond_angstrom": 2.215, "share_of_its_oxygens_on_Si": 0.24, "share_of_its_oxygens_on_Hf": 0.56}}, "Si_O_Si_bridges": 43, "oxygens_on_one_Si": 10, "O_O_bonds": 0}, "structure_from_the_learned_potentials": {"cell_angstrom": [10.5, 10.5, 30.0], "elements": "O O O O O Si O Si O O O O Si O Si O Si O Si O O O O Si O Si Si Si O Si O O O Si O Si Si O Si Si O O Si O O Si O Si O O O O O O O Si Si O O O O Si O O O O O O Si O O Si O O O O Hf O Hf Hf Hf Hf O O O O O O O Hf O O O O O O Hf O Hf Hf O O O O O O Hf O O O O Hf O Hf O O O Hf O Hf O O O O Hf O O O O O Hf Hf Hf O O Hf Hf O O Hf O Hf Hf Hf O O Ge Ge O O Ge O O O O O O O O O O O Lu Lu O Lu Ge Ge O O Lu Ge O O Lu Lu O", "tags": "111010001010100110011111111010010001111111010010001100111010000001000010112111222221212221211121221211112122112121212222221122122212111112112112111111111111111111111111111111111", "positions_angstrom": [[4.827, 1.606, 10.293], [2.564, 7.709, 9.703], [7.691, 1.284, 14.573], [7.817, 4.798, 7.826], [9.811, 5.47, 14.145], [1.522, 1.25, 6.075], [5.402, 3.393, 7.569], [4.64, 0.647, 6.206], [3.293, 1.28, 12.281], [2.52, 8.545, 5.255], [4.147, 4.607, 9.586], [1.077, 5.396, 6.556], [4.606, 0.334, 9.294], [9.558, 6.74, 7.787], [8.636, 4.002, 6.67], [9.744, 0.969, 9.475], [2.206, 6.633, 10.838], [3.071, 0.876, 5.961], [10.462, 2.067, 8.429], [5.82, 0.085, 12.142], [2.367, 9.394, 12.832], [6.041, 5.53, 11.175], [0.869, 7.119, 17.402], [0.325, 4.35, 10.397], [0.171, 8.55, 13.959], [0.898, 8.707, 12.54], [2.661, 0.374, 13.433], [1.106, 8.886, 5.973], [7.648, 6.833, 9.568], [4.436, 5.568, 5.574], [0.708, 10.421, 5.512], [0.652, 3.031, 9.553], [4.964, 9.688, 5.573], [10.241, 6.297, 6.368], [1.336, 2.779, 5.47], [6.53, 9.639, 11.047], [4.555, 4.932, 11.102], [8.081, 9.997, 10.796], [4.718, 1.933, 11.932], [9.53, 0.204, 10.95], [3.524, 6.074, 11.603], [9.433, 4.972, 9.857], [2.011, 4.146, 6.102], [0.139, 9.57, 11.343], [1.316, 8.785, 7.599], [4.153, 4.334, 8.054], [0.248, 4.066, 11.989], [5.995, 3.208, 6.045], [0.04, 7.7, 5.59], [4.352, 5.691, 7.195], [1.49, 5.406, 10.088], [1.3, 1.025, 13.945], [7.597, 3.036, 5.939], [9.241, 5.176, 5.7], [3.1, 10.19, 9.213], [0.263, 4.212, 13.596], [7.084, 6.741, 11.082], [9.753, 3.099, 7.411], [6.405, 8.113, 11.576], [5.626, 4.54, 5.18], [3.855, 8.33, 7.494], [4.02, 8.399, 5.864], [4.667, 7.1, 5.128], [5.421, 1.825, 5.441], [1.115, 1.322, 7.62], [5.679, 9.692, 9.689], [2.792, 3.655, 7.455], [5.012, 0.698, 7.791], [2.661, 8.774, 8.516], [3.067, 4.83, 5.06], [4.496, 3.561, 11.894], [8.626, 5.834, 8.756], [0.027, 7.859, 19.795], [5.569, 0.418, 21.228], [2.167, 2.059, 24.938], [0.868, 2.649, 19.931], [3.985, 4.449, 20.852], [5.654, 5.74, 20.975], [7.417, 8.457, 24.512], [2.165, 5.87, 23.416], [0.416, 8.458, 24.514], [0.417, 3.206, 24.514], [7.417, 6.984, 23.124], [5.536, 8.426, 20.516], [0.416, 9.708, 22.929], [2.115, 5.45, 21.268], [0.417, 1.735, 23.124], [5.668, 7.312, 24.938], [0.417, 4.458, 22.931], [7.66, 4.122, 17.401], [9.164, 9.751, 24.885], [7.542, 3.998, 13.159], [9.194, 5.396, 16.978], [3.727, 0.319, 14.675], [9.165, 2.059, 24.937], [7.25, 0.49, 19.223], [3.917, 8.456, 24.515], [7.415, 1.734, 23.123], [1.806, 6.746, 19.225], [5.666, 5.87, 23.416], [7.836, 5.582, 19.151], [5.849, 0.215, 16.487], [2.121, 3.598, 17.102], [9.147, 5.587, 21.392], [2.166, 7.31, 24.94], [5.683, 3.223, 21.085], [5.665, 0.621, 23.413], [9.166, 7.31, 24.939], [5.739, 5.19, 17.861], [2.182, 0.37, 21.32], [3.914, 4.456, 22.932], [0.531, 9.485, 20.752], [7.416, 9.707, 22.928], [3.912, 4.315, 17.355], [3.914, 9.706, 22.93], [6.553, 3.57, 15.804], [2.164, 9.752, 24.888], [2.166, 0.621, 23.414], [0.417, 6.984, 23.125], [9.166, 0.622, 23.412], [5.666, 2.061, 24.938], [5.666, 4.502, 24.89], [7.118, 3.112, 19.138], [9.063, 3.099, 20.867], [7.416, 3.206, 24.514], [3.916, 1.734, 23.125], [7.845, 8.06, 19.67], [3.916, 6.983, 23.128], [7.414, 4.457, 22.931], [2.163, 4.501, 24.891], [7.293, 9.636, 20.698], [9.166, 5.871, 23.415], [7.468, 4.375, 20.777], [5.505, 2.056, 13.467], [0.806, 0.27, 19.195], [5.566, 1.864, 19.581], [3.947, 9.535, 20.774], [9.166, 4.5, 24.887], [5.04, 8.041, 15.468], [6.108, 6.879, 19.074], [5.667, 9.752, 24.887], [9.235, 7.126, 18.25], [0.208, 4.373, 20.857], [3.916, 3.206, 24.515], [9.95, 2.968, 14.311], [9.899, 0.317, 15.459], [8.168, 5.58, 13.586], [3.732, 7.678, 16.611], [1.188, 7.244, 11.914], [1.591, 4.532, 14.387], [2.154, 1.435, 19.825], [7.148, 7.445, 17.349], [7.484, 9.1, 14.988], [3.14, 6.032, 16.356], [8.301, 6.472, 12.118], [2.673, 9.092, 16.545], [4.647, 2.438, 17.824], [9.219, 10.484, 21.095], [9.476, 1.155, 12.293], [3.481, 2.586, 20.23], [3.621, 0.316, 19.151], [8.748, 2.302, 17.412], [9.323, 1.65, 19.35], [5.874, 10.411, 14.278], [4.284, 7.685, 18.301], [0.881, 5.079, 16.294], [6.896, 2.824, 14.266], [10.039, 1.256, 13.981], [9.324, 8.925, 17.296], [0.368, 5.385, 19.171], [8.051, 0.247, 16.582], [6.778, 7.684, 15.659], [2.372, 8.311, 20.544], [3.342, 5.238, 19.08], [0.494, 9.024, 15.951], [3.901, 0.543, 16.82], [7.087, 6.213, 14.793]]}, "structure_after_r2SCAN": {"cell_angstrom": [10.5, 10.5, 30.0], "elements": "O O O O O Si O Si O O O O Si O Si O Si O Si O O O O Si O Si Si Si O Si O O O Si O Si Si O Si Si O O Si O O Si O Si O O O O O O O Si Si O O O O Si O O O O O O Si O O Si O O O O Hf O Hf Hf Hf Hf O O O O O O O Hf O O O O O O Hf O Hf Hf O O O O O O Hf O O O O Hf O Hf O O O Hf O Hf O O O O Hf O O O O O Hf Hf Hf O O Hf Hf O O Hf O Hf Hf Hf O O Ge Ge O O Ge O O O O O O O O O O O Lu Lu O Lu Ge Ge O O Lu Ge O O Lu Lu O", "tags": "111010001010100110011111111010010001111111010010001100111010000001000010112111222221212221211121221211112122112121212222221122122212111112112112111111111111111111111111111111111", "positions_angstrom": [[4.685, 1.622, 10.317], [2.482, 7.718, 9.687], [7.251, 1.312, 14.61], [7.817, 4.798, 7.826], [9.675, 5.389, 14.138], [1.522, 1.25, 6.075], [5.402, 3.393, 7.569], [4.64, 0.647, 6.206], [2.942, 1.38, 12.181], [2.52, 8.545, 5.255], [4.155, 4.686, 9.569], [1.077, 5.396, 6.556], [4.554, 0.34, 9.283], [9.558, 6.74, 7.787], [8.636, 4.002, 6.67], [9.661, 1.001, 9.443], [2.143, 6.669, 10.833], [3.071, 0.876, 5.961], [10.462, 2.067, 8.429], [5.73, -0.173, 12.143], [2.192, 9.415, 12.724], [6.001, 5.409, 11.242], [0.49, 7.107, 17.241], [0.322, 4.326, 10.388], [-0.053, 8.566, 13.82], [0.735, 8.705, 12.434], [2.432, 0.39, 13.334], [1.106, 8.886, 5.973], [7.585, 6.764, 9.547], [4.436, 5.568, 5.574], [0.708, 10.421, 5.512], [0.668, 3.007, 9.557], [4.964, 9.688, 5.573], [10.241, 6.297, 6.368], [1.336, 2.779, 5.47], [6.453, 9.514, 11.002], [4.446, 5.048, 11.093], [7.984, 9.929, 10.693], [4.314, 2.138, 11.83], [9.399, 0.18, 10.864], [3.525, 6.273, 11.582], [9.46, 4.988, 9.841], [2.011, 4.146, 6.102], [0.03, 9.56, 11.222], [1.316, 8.785, 7.599], [4.153, 4.334, 8.054], [0.145, 3.994, 11.962], [5.995, 3.208, 6.045], [0.04, 7.7, 5.59], [4.352, 5.691, 7.195], [1.533, 5.346, 10.158], [1.088, 0.925, 14.009], [7.597, 3.036, 5.939], [9.241, 5.176, 5.7], [3.053, 10.203, 9.201], [0.133, 4.12, 13.556], [7.04, 6.626, 11.052], [9.753, 3.099, 7.411], [6.332, 7.977, 11.482], [5.626, 4.54, 5.18], [3.855, 8.33, 7.494], [4.02, 8.399, 5.864], [4.667, 7.1, 5.128], [5.421, 1.825, 5.441], [1.115, 1.322, 7.62], [5.594, 9.675, 9.658], [2.792, 3.655, 7.455], [5.012, 0.698, 7.791], [2.661, 8.774, 8.516], [3.067, 4.83, 5.06], [4.049, 3.724, 11.881], [8.626, 5.834, 8.756], [-0.455, 7.866, 19.643], [5.077, 0.429, 21.038], [1.656, 2.053, 24.738], [0.34, 2.642, 19.814], [3.49, 4.475, 20.63], [5.169, 5.756, 20.85], [6.905, 8.45, 24.311], [1.654, 5.864, 23.216], [-0.095, 8.451, 24.314], [-0.095, 3.2, 24.313], [6.906, 6.977, 22.923], [5.044, 8.436, 20.345], [-0.096, 9.702, 22.729], [1.604, 5.461, 21.078], [-0.094, 1.729, 22.924], [5.156, 7.305, 24.737], [-0.094, 4.452, 22.731], [7.206, 4.109, 17.256], [8.653, 9.744, 24.685], [7.423, 3.919, 13.145], [8.753, 5.362, 16.82], [3.524, 0.386, 14.532], [8.654, 2.053, 24.737], [6.791, 0.465, 19.042], [3.406, 8.45, 24.315], [6.904, 1.728, 22.923], [1.333, 6.75, 19.071], [5.154, 5.864, 23.215], [7.378, 5.553, 18.978], [5.476, 0.07, 16.488], [1.664, 3.641, 17.127], [8.642, 5.611, 21.204], [1.655, 7.304, 24.74], [5.164, 3.242, 20.852], [5.154, 0.615, 23.213], [8.655, 7.303, 24.739], [5.242, 5.106, 17.854], [1.686, 0.4, 21.118], [3.403, 4.45, 22.732], [0.041, 9.512, 20.538], [6.904, 9.701, 22.728], [3.467, 4.332, 17.119], [3.403, 9.7, 22.73], [6.047, 3.651, 15.646], [1.652, 9.745, 24.688], [1.654, 0.615, 23.214], [-0.095, 6.978, 22.924], [8.655, 0.615, 23.212], [5.155, 2.054, 24.738], [5.154, 4.496, 24.69], [6.708, 3.053, 19.0], [8.563, 3.122, 20.76], [6.905, 3.2, 24.314], [3.405, 1.728, 22.925], [7.359, 8.036, 19.504], [3.404, 6.976, 22.927], [6.903, 4.451, 22.73], [1.652, 4.495, 24.69], [6.799, 9.618, 20.504], [8.655, 5.864, 23.215], [6.959, 4.378, 20.59], [5.275, 2.065, 13.189], [0.316, 0.285, 18.977], [5.088, 1.862, 19.372], [3.462, 9.559, 20.572], [8.654, 4.493, 24.687], [4.698, 7.976, 15.216], [5.621, 6.882, 18.903], [5.155, 9.746, 24.687], [8.767, 7.08, 18.121], [-0.298, 4.393, 20.67], [3.405, 3.199, 24.315], [9.768, 2.906, 14.252], [9.528, 0.288, 15.366], [8.032, 5.511, 13.541], [3.39, 7.687, 16.379], [1.061, 7.228, 11.872], [1.432, 4.412, 14.396], [1.651, 1.462, 19.605], [6.702, 7.322, 17.174], [7.184, 9.074, 14.905], [2.798, 6.047, 16.159], [8.274, 6.365, 12.067], [2.312, 9.081, 16.307], [4.23, 2.435, 17.62], [8.723, 10.491, 20.916], [9.305, 1.089, 12.242], [2.972, 2.612, 20.01], [3.146, 0.329, 18.965], [8.3, 2.337, 17.254], [8.779, 1.696, 19.23], [5.606, 10.393, 14.156], [3.924, 7.747, 18.069], [0.434, 5.07, 16.198], [6.538, 2.841, 14.17], [9.852, 1.205, 13.913], [8.908, 8.862, 17.17], [-0.147, 5.415, 18.993], [7.661, 0.195, 16.505], [6.43, 7.644, 15.478], [1.893, 8.343, 20.337], [2.881, 5.321, 18.897], [0.127, 8.992, 15.829], [3.547, 0.502, 16.664], [6.851, 6.202, 14.609]]}, "run_times": ["melt and quench of 2 cells with the learned potential PET-MAD, 64 runs (177 atoms): 4,263 to 6,006 s each on 4 vCPUs (AMD EPYC).", "r²SCAN relaxation, 127 runs (177 atoms): 154 to 1,325 s each on 16 vCPUs (AMD EPYC, Intel Xeon).", "HSE06 single point, 4 runs (177 atoms): 616 to 988 s each on 16 vCPUs (AMD EPYC, Intel Xeon).", "r²SCAN relaxation (177 atoms): 655 s on 16 vCPUs (Intel Xeon)."]}